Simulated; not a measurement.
{"formula": "KInSe2", "space_group": "C2/c", "property": "the band gap in LAK, TASK, mTASK or HLE17, semilocal stand-ins for a hybrid", "method": {"name": "a meta-GGA made for gaps, starting from the crystal as relaxed in r²SCAN+rVV10", "program": "VASP 6.6.1", "settings": {"functional": "mTASK"}, "run_in": "mTASK", "in_general": "Each meta-GGA is self-consistent on the ground state's structure and magnetic order, without spin–orbit coupling. Against measured gaps, our mean signed errors for s–p semiconductors and for insulators over 4.5 eV were: TASK +0.1 and −0.5 eV, mTASK +0.4 and +0.5, LAK −0.2 and −2.4, HLE17 −0.3 and −1.7, and r²SCAN −0.6 and −2.5. All were low for oxides with empty d shells, and TASK averaged −0.7 in oxides and fluorides. VASP gives the levels, and our own scripts find the band edges. Any check in GPAW calls Libxc through a wrapper of our own for LAK and HLE17, and makes some of its PAW files afresh."}, "structure": {"cell": {"a": 11.438, "b": 11.441, "c": 15.463, "beta": 98.7}, "sites": [["K", "8f", 0.0174, 0.1684, 0.3853], ["K", "8f", 0.232, 0.416, 0.1218], ["In", "8f", 0.1019, 0.1977, 0.6515], ["In", "8f", 0.146, 0.4461, 0.8425], ["Se", "4e", 0, 0.4131, 0.25], ["Se", "4e", 0, 0.9402, 0.25], ["Se", "8f", 0.0587, 0.3107, 0.9495], ["Se", "8f", 0.1989, 0.0599, 0.5505], ["Se", "8f", 0.238, 0.1737, 0.2596]], "relaxed_in": "r²SCAN+rVV10", "starting_structure": "a measured one from the Crystallography Open Database"}, "values": {"band_gap_in_mTASK_in_eV": 3.48, "excess_of_the_least_direct_gap_over_the_band_gap_in_mTASK_in_eV": 0}, "notes_on_the_results": {"notes": ["Band gap in mTASK, by VASP, on the structure that r²SCAN+rVV10 gave: 3.48 eV, direct, at Γ.", "Band gap in r²SCAN+rVV10 itself, by our DFT code in the ground state: 2.06 eV, direct, at Γ."]}, "run_times": {"this_calculation": ["VASP, mTASK ground state and band-edge search (32 atoms, 12 k-points): 47 min on 16 vCPUs (AMD EPYC)."]}}